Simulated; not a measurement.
{"formula": "RbSrNbSe4", "space_group": "P2_1/m", "property": "spin–orbit splittings at the band edges", "method": {"name": "r²SCAN with spin–orbit coupling", "program": "dft", "known_error": "In our tests on 11 semiconductors with no atom heavier than tellurium, r²SCAN's split-off energies were typically 5% under the measured ones (in Carrier and Wei, arXiv:cond-mat/0403409), while its gaps are usually too narrow, and its spin splittings have had only one test against measurement (Sakano et al., arXiv:1205.3005)."}, "notes": ["The bands, and so the gap, were made self-consistent with spin–orbit coupling, with no atom moved.", "The crystal has an inversion, which with time reversal keeps every level twofold, so no band's spins are split.", "Coordinates of k are in the reciprocal axes of the conventional cell.", "The remaining notes are on the crystal's structure and ground state.", "The gap in r²SCAN+rVV10 is typically 20 to 30% too narrow, by our tests."], "values": {"r²SCAN_gap_without_the_coupling_eV": 1.92, "r²SCAN_gap_with_the_coupling_eV": 1.9, "valence_top_at": "near k = (0.38, 0, 0.25)", "conduction_bottom_at": "Γ", "valence_spin_splitting_meV": 0, "valence_spin_splitting_coefficient_α_eV_Å": 0, "conduction_spin_splitting_meV": 0, "conduction_spin_splitting_coefficient_α_eV_Å": 0}, "structure": {"cell": {"a": 7.142, "b": 7.143, "c": 9.336, "beta": 108.19}, "sites": [["Rb", "2e", 0.2263, 0.25, 0.4326], ["Sr", "2e", 0.2698, 0.25, 0.9506], ["Nb", "2e", 0.7087, 0.25, 0.8123], ["Se", "2e", 0.9031, 0.25, 0.0721], ["Se", "2e", 0.9102, 0.25, 0.6498], ["Se", "4f", 0.4867, 0.5112, 0.7659]], "relaxed_in": "r²SCAN+rVV10", "starting_structure": "a calculated one from the Alexandria database"}, "ground_state": {"method": "r²SCAN+rVV10", "program": "dft", "energy_above_hull_meV_per_atom": 15, "magnetic_order": "none"}, "notes_on_the_results": {"notes": ["Without the coupling, neither edge is a threefold level that lies clear of the other bands, so no split-off energy is given."]}, "run_times": {"this_property": ["r²SCAN single point (14 atoms, 24 k-points): 30 s on 4 vCPUs (Intel Xeon).", "r²SCAN single point (14 atoms, 90 k-points): 12 s on 16 vCPUs (Intel Xeon).", "r²SCAN single point with band energies, 2 runs (14 atoms, 24 k-points): 14 s (bands at 30 k-points) and 36 s (bands at 76 k-points) on 16 vCPUs (Intel Xeon).", "r²SCAN single point with band energies, 2 runs (14 atoms, 24 k-points): 33 s (bands at 10 k-points) and 50 s (bands at 23 k-points) on 4 vCPUs (Intel Xeon).", "r²SCAN+SOC single point with band energies (14 atoms, 24 k-points, with a search for the band edges over many further k-points): 27 s on 16 vCPUs (Intel Xeon).", "Together these used 31 vCPU-minutes."]}}